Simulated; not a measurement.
{"formula": "IrGe4", "space_group": "P3_121", "property": "surface energy and work function", "of": {"face": "(1 0 -1 0)", "termination": "Ge, with Ge at 0.73 Å beneath it as cut"}, "method": {"name": "r²SCAN on a slab", "program": "dft", "known_error": "In our r²SCAN tests, work functions were 0.2 eV too low on average and up to 0.7 (37 faces of 16 crystals), and five elements' mean surface energies within 21% of measurement; compounds' are untested."}, "notes": ["The surface stress is rough: in our test on one face of a metal, it went from 0.8 to 1.9 N/m with the mesh and the thickness.", "The cut isn't flat, but goes round some atoms.", "The slab is bare and stoichiometric. A learned potential (PET-OMat) chose its cut and starting positions, from which r²SCAN relaxed it. A reconstruction may have been missed, and no other thickness was tried.", "The values leave out spin–orbit coupling."], "structure": {"cell": {"a": 6.233, "c": 7.805}, "sites": [["Ir", "3a", 0.3172, 0, "1/3"], ["Ge", "3b", 0.0742, 0, "5/6"], ["Ge", "3b", 0.6156, 0, "5/6"], ["Ge", "6c", 0.2194, 0.4811, 0.9501]], "relaxed_in": "r²SCAN", "starting_structure": "a calculated one from the Materials Project", "slab": {"atoms": 30, "thickness_A": 10.8, "surface_cell": {"a": 6.23, "b": 7.81, "gamma": 90.0}}}, "values": {"surface_energy_J_per_m2": 1.11, "work_function_eV": 4.48, "tensile_surface_stress_averaged_over_directions_N_per_m": -0.2, "outer_atoms_move_out_from_slab_middle_A": {"Ge": -0.29}}, "ground_state": {"method": "r²SCAN", "program": "dft", "energy_above_hull_meV_per_atom": 38, "magnetic_order": "none"}, "notes_on_the_results": {"notes": ["The cut breaks 12.3 Ge–Ge (2.56 to 2.82 Å) and 8.2 Ir–Ge (2.53 to 2.54 Å) bonds per nm², besides 8.2 Ge–Ge (2.93 to 3.07 Å) contacts, for the two new faces together.", "Another cut of this face gives 1.1 J/m², as the mean of its two sides."]}, "run_times": {"this_property": ["The learned potential PET-OMat, first guess at the structure, which DFT may not use (15 atoms): 12 s on 4 vCPUs (AMD EPYC).", "The learned potential PET-OMat, screening and relaxations of candidate slabs, 3 runs (at most 112 atoms): from 79 s (1 face) to 5.6 min (12 faces) on 16 vCPUs (AMD EPYC), summing to 8.6 min.", "r²SCAN relaxation in a fixed cell, 6 runs (cell with vacuum): from 69 s (30 atoms, 36 k-points, 7 steps) to 3.5 min (60 atoms, 24 k-points, 6 steps) on 16 vCPUs, summing to 13 min.", "r²SCAN single point, 2 runs (45 atoms, 54 k-points, cell with vacuum): 7 s each on one H100 GPU.", "r²SCAN single point, 2 runs (15 atoms): 4.8 min (819 k-points) and 5.6 min (810 k-points) on 4 vCPUs (Intel Xeon 6975P-C).", "r²SCAN single point, 6 runs: from 29 s (15 atoms, 9×9×9 k-mesh) to 3.4 min (60 atoms, 54 k-points, cell with vacuum) on 16 vCPUs (AMD EPYC), summing to 8.8 min.", "Together these used 8.9 vCPU-hours and 13 s of an H100.", "These runs were for 6 cuts of its faces together."]}}